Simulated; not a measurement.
{"formula": "Li2Tl2PuS4", "space_group": "C2/m", "property": "effective masses", "method": {"name": "r²SCAN without spin–orbit coupling or phonons, as the bare bands' conductivity masses, averaged over each edge's carriers at 300 K", "program": "The DFT code and BoltzTraP2 26.3.1", "known_error": "We have no test on magnets or on bands as narrow as its electrons', whose masses depend strongly on the functional, and whose real carriers often hop as small polarons."}, "notes": ["A carrier's mass is the harmonic mean over directions.", "The distance to the next band is the least at one k-point, among the states within 0.1 eV of the edge.", "A density-of-states mass is that of one band with both spins which would hold as many carriers.", "The moments are held in their order, which a real crystal may have lost at 300 K. Another order, even of nearly the same energy, can halve or double a heavy mass.", "In reality an actinide's 5f bands are much changed by spin–orbit coupling and by correlation, which are left out, so the figures for any edge that is made of them are only a rough guide.", "Coordinates of k are in the reciprocal axes of the conventional cell.", "The remaining notes are on the crystal's structure and ground state.", "A partly filled 5f shell has several states in r²SCAN, and a calculation can end in one that is up to 0.1 eV per atom above the lowest, with another gap and another ranking of the magnetic orders.", "r²SCAN puts the filled 5f levels of plutonium too high and the empty ones too low, so the real gap may be much wider than r²SCAN's.", "With spin–orbit coupling a gap in r²SCAN is usually too narrow, so it needn't be nearer the real one than the gap without.", "r²SCAN can choose the wrong magnetic order, or give one to a crystal that really has none."], "caution": "Some of these results are doubtful; see the notes after them.", "structure": {"cell": {"a": 14.76, "b": 4.098, "c": 7.407, "beta": 110.7}, "sites": [["Li", "4i", 0.3177, 0, 0.0124], ["Tl", "4i", 0.1399, 0, 0.5599], ["Pu", "2a", 0, 0, 0], ["S", "4i", 0.1957, 0, 0.1703], ["S", "4i", 0.4842, 0, 0.227]], "relaxed_in": "r²SCAN", "starting_structure": "a calculated one from the Alexandria database"}, "values": {"electron_mass_mₑ": 7.1, "electron_masses_by_direction_mₑ": {"along b": 4.0, "at 8° from the normal to the ab plane": 8.3, "at 8° from a": 20}, "electron_density_of_states_mass_mₑ": 5.5, "effective_density_of_conduction_states_at_300_K_per_cm3": 3.3e+20, "conduction_bottom_at": "near k = (0.97, 0.47, −0.5)", "distance_to_the_next_conduction_band_of_its_spin_eV": 0.03, "distance_to_the_conduction_bottom_of_the_other_spin_eV": 1.18, "hole_mass_mₑ": 1.1, "hole_masses_by_direction_mₑ": {"at 25° from [101]": 0.65, "along b": 1.3, "at 14° from [10−1]": 3.4}, "hole_density_of_states_mass_mₑ": 0.85, "effective_density_of_valence_states_at_300_K_per_cm3": 2e+19, "valence_top_at": "zone-boundary point k = (1, 0, 0)", "distance_to_the_next_valence_band_of_its_spin_eV": 0.19, "distance_to_the_valence_top_of_the_other_spin_eV": 0.29}, "ground_state": {"method": "r²SCAN", "program": "dft", "energy_above_hull_meV_per_atom": 27, "magnetic_order": "ferromagnetic"}, "notes_on_the_results": {"notes": ["HSE06 puts the conduction bottom at zone-boundary point k = (0.5, 0.5, 0), so the electrons' masses may differ from these.", "HSE06 puts the valence top at zone-boundary point k = (0, 0, 0.5), so the holes' masses may differ from these.", "The gap of these bands, 0.40 eV, is well under HSE06's, 1.21, so their edges may be other states than the real ones, or have other shapes.", "The remaining notes are on the crystal's structure and ground state.", "The ground state's moments on plutonium are the spins alone, without the orbital moments that spin–orbit coupling brings. The real moments on plutonium, and their order, may be quite different, or they may vanish."]}, "run_times": {"this_property": ["r²SCAN single point with band energies, 6 runs (9 atoms, 240 k-points, spin-polarised): from 20 s (bands at 1 k-point) to 59 s (bands at 262 k-points) on 16 vCPUs, summing to 3.9 min.", "BoltzTraP2, band interpolation and Boltzmann transport (9 atoms, 6 bands, 605 irreducible k-points): 8 s on 4 vCPUs (AMD EPYC).", "Together these used 63 vCPU-minutes."]}}